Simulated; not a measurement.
{"subject": "Diffusion of Ni along the Σ5 (310)[001] symmetric tilt boundary of Mo (bcc)", "series": ["Solutes and the host's own atoms diffusing along the Σ5 (310)[001] symmetric tilt boundary of Mo (bcc), in which the moving element changes", "Diffusion of Ni along grain boundaries of Mo (bcc), in which the boundary changes", "Diffusion of Ni along the Σ5 (310)[001] symmetric tilt boundary of metals, in which the host changes"], "method": "Plane-wave PAW r²SCAN, at a cutoff of 480 eV, with no spin–orbit coupling, zero-point energy, tunnelling or entropy. The periodic cell has 130 sites and one defect, 9.3 Å from its images. Its size is fixed, as are the atoms at its second boundary, 13.2 Å away. The perfect crystal's cell has 128 sites, and meshes that are about as dense. A learned potential proposed the defect's forms and the hops between them, some of several atoms at once, within about 4.5 Å of the boundary. An optimiser of ours then relaxed on r²SCAN's forces the forms that might be lowest, and the forms and saddles of the lowest routes, aiming at 0.03 eV/Å, on 5 k-points and with a Gaussian smearing of 0.25 eV. Hops in which atoms pass from site to site in a ring round the cell were left out. Each relaxed hop was traced from end to end, in steps that move no atom by more than about 1 Å, so a short one may have no points but its ends and its top. No frequencies were calculated. Each energy is a single point on 26 k-points, with a search for lower electronic states, extrapolated from a smearing of 0.15 eV. There the program solves a few k-points and interpolates to the rest, and the search's trials take a coarser mesh. The other methods are such single points on r²SCAN's deciding structures, on 26 k-points, scaled to their own volume of Mo: PBEsol (360 eV, lengths × 0.9932) and RPBE (360 eV, lengths × 1.008). Lengths, charges and moments are r²SCAN's. A route is a chain of hops that carries Ni on without end, at least partly along the named direction, and its migration barrier is its highest point over that defect's lowest form. A guest and its vacancy or extra atom travel together, within about half the cell's width, so routes on which they part are left out. Each activation energy counts from the lowest state in its own cell, so where the boundary binds the mover it can have a higher one than the crystal and still carry more. An activation energy adds the cost of forming that defect from the lowest state of Ni in the same cell, with the host's atoms taken from or given to the perfect crystal.", "known_errors": "In random cases without a gap, a second search, twice as hard and on another potential, changed the easiest direction's value by 0.03 eV on average (2% of the mean value), and by over 0.1 eV in 4 of 32, and the other direction's by 0.02 eV on average (1% of the mean value), and by over 0.1 eV in 3 of 32. In tests, mostly of metals' grain boundaries, a new search in a cell of about twice the area changed the easiest direction's value by 0.15 eV on average (8% of the mean value), and by over 0.1 eV in 7 of 12, and the other direction's by 0.13 eV on average (6% of the mean value), and by over 0.1 eV in 3 of 11. One ordered boundary or interface at 0 K isn't a real one, which is more disordered and has many routes.", "lab_check": "This sort missed its lab check, of activation energies in metals. Differences between guests in one metal were off by 0.41 eV, or 148% of their measured size. Differences between metals' self-diffusion were off by 0.50 eV, or 54% of their measured size. Most guests' measurements are of the triple product, which includes segregation, and were compared with the route's top over the guest in the perfect crystal. The median of three of our higher-energy boundaries stood for a polycrystal. Each was taken in its easiest direction, though a real polycrystal needs the harder ones too.", "clean_boundary": {"method": "r²SCAN", "crystal": "bcc", "sigma": 5, "disorientation_deg": 36.87, "energy_J_m2": 1.835, "excess_volume_A": 0.24, "work_of_separation_J_m2": 4.91, "roomiest_hole_radius_A": 2.19, "roomiest_hole_radius_in_the_bulk_A": 1.76, "repeat_in_coincidence_cells": 1, "found_by": "A search of 1,734 trials on interatomic potentials, ranked by the learned PET-MAD, varied the grains' slide, the boundary's number of atoms and its repeat, at the crystal's composition. r²SCAN relaxed the lowest candidates, and this is the lowest of those that ended soundly, or the simplest that ties with it."}, "doubts": ["Some of these results are doubtful; see the notes after them."], "in_the_perfect_crystal": [{"defect": "Ni on a site", "searched": {"PET-MAD": {"starts": 5, "forms": 1}, "r²SCAN": {"forms": 1}}, "forms": [{"form": "A", "Ni": {"neighbours_A": {"Mo": [2.73, 2.73, 2.73, 2.74, 2.74, 2.74, 2.74, 2.74, 3.09, 3.09, 3.1, 3.1, 3.1, 3.1]}, "next_atom_beyond_those_A": 4.44, "Voronoi_volume_A3": 15.5, "from_the_nearest_Mo_site_A": 0.01, "Bader_charge_e": -0.45, "moment_muB": -0.0}, "over_the_lowest_form_eV": {"r²SCAN": 0.0}}], "lowest_form_over_the_lowest_state_of_Ni_here_eV": {"r²SCAN": 0.0, "PBEsol": 0.0, "RPBE": 0.0}}, {"defect": "Ni in place of Mo, with one Mo vacancy", "searched": {"PET-MAD": {"starts": 25, "forms": 6, "paths": 13}, "r²SCAN": {"forms": 5, "paths": 2}}, "forms": [{"form": "A", "Ni": {"neighbours_A": {"Mo": [2.71, 2.71, 2.72, 2.72, 2.73, 2.73, 2.73, 3.08, 3.08, 3.08, 3.1, 3.1, 3.1]}, "next_atom_beyond_those_A": 4.43, "Voronoi_volume_A3": 16.8, "from_the_nearest_Mo_site_A": 0.01, "Bader_charge_e": -0.47, "moment_muB": -0.0}, "emptiest_Mo_site_before_it_was_emptied": {"neighbours_A": {"Mo": [2.73, 2.73, 2.73, 2.73, 2.73, 2.73, 2.73, 2.73, 3.15, 3.15, 3.15, 3.15, 3.15, 3.15]}, "next_atom_beyond_those_A": 4.46, "Voronoi_volume_A3": 15.6}, "nearest_atom_to_that_site_now_A": 2.66, "Ni_to_that_A": 2.73, "over_the_lowest_form_eV": {"r²SCAN": 0.0}}, {"form": "B", "Ni": {"neighbours_A": {"Mo": [2.7, 2.71, 2.71, 2.71, 2.74, 2.74, 2.74, 2.74, 3.08, 3.09, 3.09, 3.09, 3.12]}, "next_atom_beyond_those_A": 4.41, "Voronoi_volume_A3": 15.7, "from_the_nearest_Mo_site_A": 0.01, "Bader_charge_e": -0.54, "moment_muB": -0.0}, "emptiest_Mo_site_before_it_was_emptied": {"neighbours_A": {"Mo": [2.73, 2.73, 2.73, 2.73, 2.73, 2.73, 2.73, 2.73, 3.15, 3.15, 3.15, 3.15, 3.15, 3.15]}, "next_atom_beyond_those_A": 4.46, "Voronoi_volume_A3": 15.6}, "nearest_atom_to_that_site_now_A": 2.7, "Ni_to_that_A": 3.14, "over_the_lowest_form_eV": {"r²SCAN": 0.31}}], "lowest_form_over_the_lowest_state_of_Ni_here_eV": {"r²SCAN": 2.83, "PBEsol": 2.77, "RPBE": 2.55}, "main_hops": [{"hop": 1, "between_forms": ["A", "A"], "atoms_that_move_A": [["Ni", 2.74]], "Ni_at_the_top": {"neighbours_A": {"Mo": [2.62, 2.62, 2.62, 2.62, 2.62, 2.62]}, "next_atom_beyond_those_A": 3.37, "Voronoi_volume_A3": 18.7, "Bader_charge_e": -0.35, "moment_muB": 0.17}, "top_over_its_two_ends_eV": {"r²SCAN": [0.74, 0.74]}, "top_over_the_lowest_form_eV": {"r²SCAN": 0.74}}, {"hop": 2, "between_forms": ["A", "B"], "atoms_that_move_A": [["Mo", 2.63]], "Mo_at_the_top": {"neighbours_A": {"Mo": [2.58, 2.59, 2.73, 2.73, 2.75], "Ni": [2.61]}, "next_atom_beyond_those_A": 3.11, "Voronoi_volume_A3": 19.0, "Bader_charge_e": 0.18, "moment_muB": 0.0}, "top_over_its_two_ends_eV": {"r²SCAN": [1.22, 0.91]}, "top_over_the_lowest_form_eV": {"r²SCAN": 1.22}}], "lowest_route_in_any_direction": {"hops_in_a_repeat": 5, "repeat_A": 2.74, "highest_hop": 2, "migration_barrier_eV": {"r²SCAN": 1.22, "PBEsol": 1.09, "RPBE": 1.08}}}, {"defect": "Ni as an interstitial, or on a site beside an interstitial Mo atom", "searched": {"PET-MAD": {"starts": 62, "forms": 6, "paths": 277}, "r²SCAN": {"forms": 1, "paths": 1, "further_tops_looked_at": 6}}, "forms": [{"form": "A", "Ni": {"neighbours_A": {"Mo": [2.18, 2.18, 2.18, 2.18]}, "next_atom_beyond_those_A": 2.81, "Voronoi_volume_A3": 12.2, "from_the_nearest_Mo_site_A": 1.75, "Bader_charge_e": -0.78, "moment_muB": 0.0}, "over_the_lowest_form_eV": {"r²SCAN": 0.0}}], "lowest_form_over_the_lowest_state_of_Ni_here_eV": {"r²SCAN": 4.49, "PBEsol": 4.59, "RPBE": 4.41}, "main_hops": [{"hop": 1, "between_forms": ["A", "A"], "atoms_that_move_A": [["Ni", 2.21]], "Ni_at_the_top": {"neighbours_A": {"Mo": [2.11, 2.17, 2.19, 2.45, 2.48]}, "next_atom_beyond_those_A": 3.02, "Voronoi_volume_A3": 12.6, "Bader_charge_e": -0.74, "moment_muB": 0.0}, "top_over_its_two_ends_eV": {"r²SCAN": [0.07, 0.07]}, "top_over_the_lowest_form_eV": {"r²SCAN": 0.07}}], "lowest_route_in_any_direction": {"hops_in_a_repeat": 2, "repeat_A": 3.15, "highest_hop": 1, "migration_barrier_eV": {"r²SCAN": 0.07, "PBEsol": 0.06, "RPBE": 0.05}}}], "at_the_boundary": [{"defect": "Ni on a site", "searched": {"PET-MAD": {"starts": 21, "forms": 6}, "r²SCAN": {"forms": 2}}, "forms": [{"form": "A", "Ni": {"height_A": 1.35, "neighbours_A": {"Mo": [2.51, 2.52, 2.61, 2.65, 2.68, 2.73, 2.89, 2.9, 2.96, 2.97]}, "next_atom_beyond_those_A": 3.27, "Voronoi_volume_A3": 15.5, "from_the_nearest_Mo_site_A": 0.29, "Bader_charge_e": -0.58, "moment_muB": 0.0}, "over_the_lowest_form_eV": {"r²SCAN": 0.0}}], "lowest_form_over_the_lowest_state_of_Ni_here_eV": {"r²SCAN": 0.0, "PBEsol": 0.0, "RPBE": 0.0}}, {"defect": "Ni in place of Mo, with one Mo vacancy", "not_calculated": "The learned potential put this defect's forms, and any routes that it found, over 1 eV above another's."}, {"defect": "Ni as an interstitial, or on a site beside an interstitial Mo atom", "searched": {"PET-MAD": {"starts": 155, "forms": 32, "paths": 158}, "r²SCAN": {"forms": 3, "paths": 3}}, "forms": [{"form": "A", "Ni": {"height_A": 0.0, "neighbours_A": {"Mo": [2.31, 2.32, 2.46, 2.47, 2.52, 2.52, 2.52, 2.52, 2.92]}, "next_atom_beyond_those_A": 3.74, "Voronoi_volume_A3": 12.1, "from_the_nearest_Mo_site_A": 1.95, "Bader_charge_e": -0.88, "moment_muB": 0.0}, "over_the_lowest_form_eV": {"r²SCAN": 0.0}}, {"form": "B", "Ni": {"height_A": 1.28, "neighbours_A": {"Mo": [2.28, 2.31, 2.5, 2.53, 2.56, 2.6, 2.67, 2.84, 2.92]}, "next_atom_beyond_those_A": 3.34, "Voronoi_volume_A3": 13.4, "from_the_nearest_Mo_site_A": 1.02, "Bader_charge_e": -0.76, "moment_muB": 0.0}, "Mo_atom_farthest_off_a_site": {"height_A": 0.5, "neighbours_A": {"Ni": [2.28], "Mo": [2.4, 2.52, 2.6, 2.65, 2.67, 2.9, 2.91]}, "next_atom_beyond_those_A": 2.94, "Voronoi_volume_A3": 14.2, "from_the_nearest_Mo_site_A": 1.32}, "Ni_to_that_A": 2.28, "host_atoms_well_off_their_sites": 1, "over_the_lowest_form_eV": {"r²SCAN": 0.79}}], "lowest_form_over_the_lowest_state_of_Ni_here_eV": {"r²SCAN": 0.05, "PBEsol": 0.07, "RPBE": 0.15}, "main_hops": [{"hop": 1, "between_forms": ["A", "B"], "atoms_that_move_A": [["Ni", 2.49], ["Mo", 1.35]], "Ni_at_the_top": {"height_A": 0.75, "neighbours_A": {"Mo": [2.32, 2.37, 2.39, 2.5, 2.51, 2.69, 2.86]}, "next_atom_beyond_those_A": 3.2, "Voronoi_volume_A3": 14.4, "Bader_charge_e": -0.65, "moment_muB": -0.0}, "top_over_its_two_ends_eV": {"r²SCAN": [1.74, 0.95]}, "top_over_the_lowest_form_eV": {"r²SCAN": 1.74}}], "lowest_route_along_[001]": {"hops_in_a_repeat": 3, "repeat_A": {"[001]": 1.58, "[1-30]": 4.98}, "highest_hop": 1, "migration_barrier_eV": {"r²SCAN": 1.74, "PBEsol": 1.59, "RPBE": 1.52}}, "lowest_route_along_[1-30]": {"hops_in_a_repeat": 3, "repeat_A": {"[001]": 1.58, "[1-30]": 4.98}, "highest_hop": 1, "migration_barrier_eV": {"r²SCAN": 1.74, "PBEsol": 1.59, "RPBE": 1.52}}}], "result": {"in the perfect crystal": {"carried_in_r²SCAN_by": "Ni in place of Mo, with one Mo vacancy", "activation_energy_eV": {"r²SCAN": 4.04, "PBEsol": 3.86, "RPBE": 3.63}}, "along [001]": {"carried_in_r²SCAN_by": "Ni as an interstitial, or on a site beside an interstitial Mo atom", "activation_energy_eV": {"r²SCAN": 1.79, "PBEsol": 1.65, "RPBE": 1.67}}, "along [1-30]": {"carried_in_r²SCAN_by": "Ni as an interstitial, or on a site beside an interstitial Mo atom", "activation_energy_eV": {"r²SCAN": 1.79, "PBEsol": 1.65, "RPBE": 1.67}}, "segregation_energy_eV_negative_if_bound": {"r²SCAN": -0.75, "PBEsol": -0.72, "RPBE": -0.67}, "easiest_top_over_the_lowest_state_in_the_perfect_crystal_eV": {"r²SCAN": 1.04, "PBEsol": 0.94, "RPBE": 1.0}, "easiest_direction_less_the_perfect_crystal_eV": {"r²SCAN": -2.25, "PBEsol": -2.21, "RPBE": -1.96}, "agreement": "The methods agree on the sign. In r²SCAN, PBEsol and RPBE the activation energy is lower along the boundary. They span 0.29 eV, or 13% of the largest.", "with_the_segregation_energy_counted": {"about": "That difference plus the segregation energy is the change in the activation energy of the flux of Ni, while it's dilute and in equilibrium with the perfect crystal. A strongly bound one soon fills its sites, and then gains less.", "easiest_direction_less_the_perfect_crystal_eV": {"r²SCAN": -3.01, "PBEsol": -2.93, "RPBE": -2.62}, "agreement": "The methods agree on the sign. In r²SCAN, PBEsol and RPBE that flux has a lower activation energy along the boundary. They span 0.39 eV, or 13% of the largest."}, "log10_rates": {"about": "The common logarithm of (kT/h) exp(−E/kT), per second, with that activation energy as E. The prefactor is assumed, and entropies and correlation are left out, so it may be off by a few powers of ten.", "at_100_C": {"easiest direction": {"r²SCAN": -11.3, "PBEsol": -9.4, "RPBE": -9.7, "spread": 1.9}, "perfect crystal": {"r²SCAN": -41.7, "PBEsol": -39.2, "RPBE": -36.1, "spread": 5.6}}, "at_400_C": {"easiest direction": {"r²SCAN": -0.3, "PBEsol": 0.8, "RPBE": 0.6, "spread": 1.1}, "perfect crystal": {"r²SCAN": -17.1, "PBEsol": -15.8, "RPBE": -14.0, "spread": 3.1}}}}, "structures": {"of": "Ni as an interstitial, or on a site beside an interstitial Mo atom, at the boundary, relaxed in r²SCAN", "cell_A": [[7.8769, 4.9818, 0.0], [-7.8769, 4.9818, 0.0], [0.0, 0.0, 26.3914]], "boundary_at_z_A": 13.2, "symbols": "Mo Mo Mo Mo Mo Mo Mo Mo Mo Mo Mo Mo Mo Mo Mo Mo Mo Mo Mo Mo Mo Mo Mo Mo Mo Mo Mo Mo Mo Mo Mo Mo Mo Mo Mo Mo Mo Mo Mo Mo Mo Mo Mo Mo Mo Mo Mo Mo Mo Mo Mo Mo Mo Mo Mo Mo Mo Mo Mo Mo Mo Mo Mo Mo Mo Mo Mo Mo Mo Mo Mo Mo Mo Mo Mo Mo Mo Mo Mo Mo Mo Mo Mo Mo Mo Mo Mo Mo Mo Mo Mo Mo Mo Mo Mo Mo Mo Mo Mo Mo Mo Mo Mo Mo Mo Mo Mo Mo Mo Mo Mo Mo Mo Mo Mo Mo Mo Mo Mo Mo Mo Mo Mo Mo Mo Mo Mo Mo Mo Mo Ni", "lowest_form_A": [[-3.15, 9.43, 0.0], [-3.57, 6.48, 1.19], [-2.73, 6.48, 25.2], [0.0, 9.43, 0.0], [-0.42, 6.48, 1.19], [0.42, 6.48, 25.2], [1.58, 4.44, 0.0], [1.15, 1.5, 1.19], [2.0, 1.5, 25.2], [3.15, 9.43, 0.0], [2.73, 6.48, 1.19], [3.57, 6.48, 25.2], [6.3, 9.43, 0.0], [5.88, 6.48, 1.19], [6.72, 6.48, 25.2], [-1.88, 8.48, 2.1], [-1.9, 5.47, 3.1], [-3.46, 7.48, 4.1], [-1.88, 9.46, 5.08], [-1.87, 6.48, 6.07], [-3.44, 8.48, 7.08], [-3.43, 5.49, 8.07], [-1.85, 7.47, 9.05], [-0.28, 9.48, 10.05], [-3.41, 6.48, 11.07], [-1.96, 8.46, 11.99], [-1.44, 8.54, 14.61], [-2.9, 6.45, 15.34], [-2.92, 9.51, 16.4], [-1.3, 7.46, 17.38], [-2.87, 5.48, 18.32], [-2.86, 8.47, 19.33], [-1.28, 6.47, 20.33], [-1.27, 9.46, 21.31], [-2.84, 7.48, 22.3], [-4.4, 5.47, 23.29], [-1.27, 8.48, 24.29], [1.27, 8.48, 2.1], [1.25, 5.47, 3.1], [-0.31, 7.48, 4.1], [1.28, 9.46, 5.08], [1.28, 6.47, 6.06], [-0.29, 8.48, 7.08], [-0.28, 5.47, 8.04], [1.3, 7.46, 9.01], [2.92, 9.51, 9.99], [-0.26, 6.44, 10.95], [1.45, 8.55, 11.78], [1.61, 5.48, 13.18], [1.96, 8.46, 14.4], [0.26, 6.44, 15.44], [0.28, 9.48, 16.34], [1.86, 7.47, 17.34], [0.28, 5.47, 18.35], [0.29, 8.48, 19.32], [1.87, 6.48, 20.32], [1.88, 9.46, 21.31], [0.31, 7.48, 22.29], [-1.25, 5.47, 23.3], [1.88, 8.48, 24.29], [2.84, 3.5, 2.1], [2.83, 0.49, 3.1], [1.27, 2.5, 4.1], [2.85, 4.48, 5.08], [2.85, 1.49, 6.07], [1.28, 3.49, 7.08], [1.29, 0.51, 8.07], [2.87, 2.5, 9.05], [4.44, 4.49, 10.06], [1.29, 1.5, 11.08], [2.79, 3.46, 11.98], [3.18, 0.54, 13.19], [3.48, 3.47, 14.43], [1.84, 1.47, 15.31], [1.85, 4.49, 16.34], [3.42, 2.48, 17.35], [1.86, 0.5, 18.32], [1.86, 3.49, 19.31], [3.44, 1.49, 20.32], [3.45, 4.48, 21.31], [1.88, 2.5, 22.29], [0.32, 0.49, 23.29], [3.46, 3.5, 24.29], [4.42, 8.48, 2.1], [4.4, 5.47, 3.1], [2.84, 7.48, 4.1], [4.43, 9.46, 5.08], [4.43, 6.47, 6.07], [2.86, 8.47, 7.06], [2.87, 5.48, 8.07], [4.46, 7.46, 9.04], [6.03, 9.47, 10.05], [2.9, 6.44, 11.05], [4.39, 8.46, 11.97], [4.71, 5.52, 13.21], [5.09, 8.44, 14.41], [3.41, 6.48, 15.32], [3.43, 9.47, 16.33], [5.01, 7.48, 17.34], [3.43, 5.49, 18.33], [3.44, 8.48, 19.32], [5.02, 6.48, 20.32], [5.03, 9.46, 21.31], [3.46, 7.48, 22.29], [1.9, 5.47, 23.3], [5.03, 8.48, 24.29], [7.57, 8.48, 2.1], [7.56, 5.47, 3.1], [6.0, 7.48, 4.1], [7.58, 9.46, 5.08], [7.58, 6.47, 6.08], [6.01, 8.47, 7.08], [6.02, 5.48, 8.08], [7.6, 7.47, 9.06], [9.17, 9.47, 10.06], [6.04, 6.45, 11.09], [7.5, 8.46, 11.99], [7.88, 5.37, 13.19], [8.26, 8.46, 14.4], [6.59, 6.48, 15.31], [6.58, 9.47, 16.33], [8.16, 7.47, 17.33], [6.59, 5.49, 18.32], [6.59, 8.47, 19.31], [8.17, 6.48, 20.32], [8.18, 9.46, 21.32], [6.61, 7.48, 22.29], [5.05, 5.47, 23.29], [8.18, 8.48, 24.29], [-1.6, 5.48, 13.22], [0.0, 7.42, 13.2]], "top_of_the_easiest_route_A": [[-3.15, 9.43, 0.0], [-3.57, 6.48, 1.19], [-2.73, 6.48, 25.2], [0.0, 9.43, 0.0], [-0.42, 6.48, 1.19], [0.42, 6.48, 25.2], [1.58, 4.44, 0.0], [1.15, 1.5, 1.19], [2.0, 1.5, 25.2], [3.15, 9.43, 0.0], [2.73, 6.48, 1.19], [3.57, 6.48, 25.2], [6.3, 9.43, 0.0], [5.88, 6.48, 1.19], [6.72, 6.48, 25.2], [-1.87, 8.51, 2.1], [-1.89, 5.53, 3.1], [-3.45, 7.56, 4.1], [-1.86, 9.56, 5.08], [-1.86, 6.59, 6.07], [-3.43, 8.62, 7.07], [-3.42, 5.66, 8.06], [-1.83, 7.65, 9.04], [-0.25, 9.68, 10.02], [-3.37, 6.72, 11.06], [-1.75, 8.69, 11.96], [-1.93, 8.23, 14.43], [-3.02, 6.16, 15.36], [-2.96, 9.27, 16.48], [-1.34, 7.28, 17.33], [-2.88, 5.31, 18.32], [-2.88, 8.32, 19.35], [-1.29, 6.35, 20.31], [-1.28, 9.36, 21.32], [-2.85, 7.4, 22.3], [-4.41, 5.41, 23.3], [-1.26, 8.45, 24.29], [1.28, 8.51, 2.1], [1.26, 5.52, 3.1], [-0.3, 7.56, 4.1], [1.29, 9.56, 5.08], [1.3, 6.59, 6.06], [-0.28, 8.61, 7.07], [-0.27, 5.65, 8.07], [1.32, 7.64, 9.02], [2.91, 9.68, 10.01], [-0.21, 6.69, 11.05], [1.37, 8.77, 11.84], [1.49, 5.74, 13.15], [2.62, 8.06, 14.03], [0.17, 6.33, 15.32], [0.24, 9.22, 16.37], [1.84, 7.32, 17.3], [0.26, 5.33, 18.31], [0.28, 8.33, 19.32], [1.85, 6.36, 20.31], [1.87, 9.36, 21.31], [0.3, 7.4, 22.29], [-1.25, 5.42, 23.29], [1.89, 8.45, 24.29], [2.85, 3.53, 2.1], [2.84, 0.55, 3.1], [1.28, 2.58, 4.1], [2.86, 4.58, 5.08], [2.87, 1.61, 6.07], [1.3, 3.63, 7.07], [1.31, 0.67, 8.05], [2.89, 2.67, 9.04], [4.47, 4.69, 10.04], [1.31, 1.74, 11.05], [2.83, 3.71, 11.97], [3.08, 0.9, 13.05], [3.31, 3.39, 14.42], [1.77, 1.16, 15.34], [1.79, 4.32, 16.37], [3.37, 2.28, 17.33], [1.85, 0.33, 18.33], [1.85, 3.35, 19.32], [3.43, 1.37, 20.31], [3.44, 4.38, 21.32], [1.88, 2.42, 22.29], [0.32, 0.43, 23.3], [3.46, 3.47, 24.29], [4.43, 8.51, 2.1], [4.41, 5.53, 3.1], [2.85, 7.56, 4.1], [4.44, 9.56, 5.08], [4.45, 6.6, 6.07], [2.88, 8.61, 7.06], [2.88, 5.64, 8.07], [4.46, 7.65, 9.04], [6.05, 9.69, 10.03], [2.9, 6.7, 11.07], [4.44, 8.75, 11.96], [4.58, 5.74, 13.09], [5.45, 8.13, 14.18], [3.45, 6.22, 15.44], [3.45, 9.21, 16.3], [5.03, 7.3, 17.34], [3.41, 5.32, 18.36], [3.43, 8.33, 19.31], [5.01, 6.36, 20.32], [5.02, 9.37, 21.3], [3.45, 7.4, 22.29], [1.9, 5.42, 23.29], [5.04, 8.45, 24.29], [7.58, 8.51, 2.1], [7.56, 5.53, 3.1], [6.0, 7.56, 4.1], [7.59, 9.56, 5.08], [7.6, 6.59, 6.06], [6.02, 8.61, 7.06], [6.03, 5.65, 8.07], [7.61, 7.65, 9.04], [9.2, 9.68, 10.03], [6.02, 6.71, 11.05], [7.56, 8.72, 11.95], [7.62, 5.93, 13.03], [8.39, 8.21, 14.28], [6.55, 6.16, 15.4], [6.6, 9.28, 16.29], [8.15, 7.28, 17.31], [6.59, 5.32, 18.36], [6.59, 8.34, 19.3], [8.16, 6.35, 20.31], [8.17, 9.37, 21.3], [6.6, 7.4, 22.29], [5.05, 5.42, 23.3], [8.19, 8.45, 24.29], [-1.57, 5.72, 13.13], [0.3, 8.64, 13.94]]}, "notes_on_the_results": {"doubts": ["For Ni as an interstitial, or on a site beside an interstitial Mo atom, at the boundary: at its highest point in either direction the two sides have sheared by 0.5 Å, which one defect couldn't do to a wide boundary, so that barrier may depend on the cell's width."]}, "run_times": ["search for forms and paths on the learned potential PET-MAD, 17 runs (127 to 131 atoms): 1 to 3,895 s each on 8 vCPUs (AMD EPYC, AMD EPYC 9755, Intel Xeon).", "search for forms and paths on the learned potential PET-MAD, 3 runs (129 to 131 atoms): 2 to 2,258 s each on 16 vCPUs (AMD EPYC 9755).", "force constants on the learned potential PET-MAD, from which DFT's optimiser starts, 5 runs (130 to 131 atoms): 38 to 75 s each on 8 vCPUs (AMD EPYC 9755).", "r²SCAN relaxations of forms, paths and saddles in the DFT code, 5 runs (130 to 131 atoms): 36 to 75 s each on one H100.", "r²SCAN single point, with a search for lower electronic states, in the DFT code, 12 runs (127 to 131 atoms): 25 to 56 s each on one H100.", "PBEsol stresses of the perfect crystal, for its lattice, in the DFT code (1 atoms): 5 s on 16 vCPUs (AMD EPYC).", "PBEsol single point, with a search for lower electronic states, in the DFT code, 9 runs (127 to 131 atoms): 21 to 36 s each on one H100.", "RPBE stresses of the perfect crystal, for its lattice, in the DFT code (1 atoms): 4 s on 16 vCPUs (AMD EPYC).", "RPBE single point, with a search for lower electronic states, in the DFT code, 9 runs (127 to 131 atoms): 18 to 31 s each on one H100.", "r²SCAN relaxations of forms, paths and saddles in the DFT code, 12 runs (127 to 129 atoms): 460 to 16,765 s each on 16 vCPUs (AMD EPYC, AMD EPYC 9755, Intel Xeon, Intel Xeon 6975P-C, Intel Xeon Platinum 8488C).", "r²SCAN relaxations of forms, paths and saddles in the DFT code, in which at least one calculation stopped for want of memory: 6,796 s on 16 vCPUs (Intel Xeon 6975P-C).", "r²SCAN relaxations of forms, paths and saddles in the DFT code (129 atoms): 4,226 s on 32 vCPUs (AMD EPYC 9755).", "r²SCAN single point, with a search for lower electronic states, in the DFT code (128 atoms): 445 s on 16 vCPUs (Intel Xeon).", "PBEsol single point, with a search for lower electronic states, in the DFT code (128 atoms): 26 s on one H200.", "RPBE single point, with a search for lower electronic states, in the DFT code (128 atoms): 15 s on one H200."]}